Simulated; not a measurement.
{"formula": "Rb5AuSb2", "space_group": "R-3m", "property": "Bader charges", "method": {"name": "r²SCAN+rVV10, with Bader's analysis of the density", "program": "our DFT code", "known_error": "In our tests on over 100 crystals, our DFT code's and VASP's mean charges of an element differed by 0.01 e in the median, and by about 0.3 e at most, in perchlorates, where our DFT code's match a calculation with all the electrons."}, "notes": ["Sites are numbered by element in the order of the structure's list, and are given only where an element's atoms differ by 0.05 e or more.", "A Bader charge is not an oxidation state: in a salt it's usually smaller, and in an alloy it also counts how the atoms share the space.", "Our own script averages the atoms' charges, and gives any maximum of the density on a bond between two like atoms of a non-metal or metalloid to those atoms.", "The values leave out spin–orbit coupling.", "The remaining notes are on the crystal's structure and ground state.", "The gap in r²SCAN+rVV10 is typically 20 to 30% too narrow, by our tests."], "structure": {"cell": {"a": 6.137, "c": 29.273}, "sites": [["Rb", "3a", 0, 0, 0], ["Rb", "6c", 0, 0, 0.1365], ["Rb", "6c", 0, 0, 0.2837], ["Au", "3b", 0, 0, 0.5], ["Sb", "6c", 0, 0, 0.4096]], "relaxed_in": "r²SCAN+rVV10", "starting_structure": "a calculated one from the Alexandria database"}, "values": {"mean_charges_e": {"Rb": 0.71, "Au": -0.88, "Sb": -1.33}, "charges_of_unlike_sites_e": {"Rb1": 0.71, "Rb2": 0.74, "Rb3": 0.68}, "mean_basin_volumes_Å3": {"Rb": 31.9, "Au": 39.6, "Sb": 59.5}}, "ground_state": {"method": "r²SCAN+rVV10", "program": "our DFT code", "energy_above_hull_meV_per_atom": 0, "magnetic_order": "none"}, "run_times": {"this_property": ["Our DFT code, r²SCAN+rVV10 single point with Bader charges (8 atoms, 108 k-points): 15 s on 4 vCPUs (AMD EPYC)."]}}